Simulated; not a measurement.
{"formula": "MgMoO4", "space_group": "C2/m", "property": "relaxed structure and ground state", "method": {"name": "r²SCAN+D3", "program": "dft", "in_general": "The crystal is relaxed with density functional theory in a plane-wave PAW code, using r²SCAN+D3, with spin. That is r²SCAN, a meta-GGA functional, with the D3(BJ) correction for dispersion forces. DFT starts from a learned potential's guess (PET-MAD or PET-OMat) where that lies near the starting structure, and from the starting structure too where the guess goes far. A few collinear magnetic orders are tried wherever a moment survives, and the relaxation keeps the starting symmetry unless such an order lowers it. All this is at 0 K, for perfectly ordered crystals, without zero-point energy, spin–orbit coupling or a Hubbard U. D3 adds an attraction between pairs of atoms, whose strength goes by their elements and their numbers of neighbours. It is used with Becke–Johnson damping and without its three-body term. D4 has one, but its pair terms differ too, since they depend on charges and have other fitted numbers. In the binding between layers, chains or molecules, that difference outweighed the triples in about half of 38 crystals that we compared. For some elements the pairs' strength can change abruptly with the number of neighbours, which put steps of up to 75 meV per atom in the energies of their measured crystals as we scaled the cells. Such steps turned up with Cr, Mn, Fe, Co, Ni, Ge, Mo, Tc, Ru, Pd, In, Sn, W, Re, Tl and Pb, though seldom with some of them."}, "notes": ["The dispersion term of r²SCAN+D3 can change abruptly with an atom's number of neighbours. As we scaled measured crystals' cells, this put steps of up to 13 meV per atom in the energies of some with Mo. We didn't check this crystal or its elements' references for such a step. One could make its cell and energy wrong."], "caution": "Some of these results are doubtful; see the notes after them.", "structure": {"cell": {"a": 10.251, "b": 9.233, "c": 7.023, "beta": 107.32}, "sites": [["Mg", "4g", 0, 0.1789, 0], ["Mg", "4i", 0.2008, 0, 0.3574], ["Mo", "4h", 0, 0.2492, 0.5], ["Mo", "4i", 0.2694, 0, 0.9048], ["O", "4i", 0.1404, 0, 0.0394], ["O", "4i", 0.1985, 0, 0.6442], ["O", "8j", 0.0417, 0.1526, 0.303], ["O", "8j", 0.1344, 0.3435, 0.0279], ["O", "8j", 0.1425, 0.3554, 0.6093]], "relaxed_in": "r²SCAN+D3", "starting_structure": "a measured one from the Crystallography Open Database", "before_relaxation": {"space_group": "C2/m", "cell": {"a": 10.157, "b": 9.246, "c": 7.03, "beta": 105.9}, "sites": [["Mg", "4g", 0, 0.1766, 0], ["Mg", "4i", 0.1986, 0, 0.3593], ["Mo", "4h", 0, 0.2534, 0.5], ["Mo", "4i", 0.2712, 0, 0.9047], ["O", "4i", 0.1393, 0, 0.0383], ["O", "4i", 0.2003, 0, 0.6318], ["O", "8j", 0.0387, 0.1513, 0.3036], ["O", "8j", 0.1309, 0.3482, 0.0225], ["O", "8j", 0.1342, 0.3573, 0.6113]]}}, "values": {"volume_Å3_per_atom": 13.22, "density_g_per_cm3": 3.86, "formation_energy_eV_per_atom": -2.505, "band_gap_eV": 4.1, "least_direct_gap_eV": 4.14, "magnetic_order": "none"}, "measured": ["Measured at 293 K: a = 10.157 Å, b = 9.246 Å, c = 7.030 Å and β = 105.90° (Gemmi et al., Journal of Applied Crystallography, 2015; COD 2300504). The relaxed volume is 0.1% smaller. In the measured cell, the relaxed fractional coordinates put every atom within 0.10 Å of its measured place."], "notes_on_the_results": {"notes": ["Relaxed MgMoO₄: space group C2/m, 24 atoms in the primitive cell, 13.22 Å³ per atom, 3.86 g/cm³", "Neighbours: Mg1 and Mg2 have 6 O at 2.02 to 2.15 Å [MgO₆ octahedron, angles 80 to 99°]. Mo1 and Mo2 have 4 O at 1.73 to 1.84 Å [MoO₄ tetrahedron, angles 105 to 121°]. O1 has 1 Mo at 1.84 Å and 3 Mg (1 at 2.13 and 2 at 2.15 Å). O2, O4 and O5 have 1 Mo at 1.73 to 1.76 Å and 1 Mg at 2.02 to 2.05 Å. O3 has 1 Mo at 1.80 Å and 2 Mg at 2.06 and 2.10 Å. The shortest Mg–Mg distance is 3.19 Å and Mg–Mo 3.43 Å.", "Formation energy: −2.505 eV per atom, from hcp Mg (space group P6_3/mmc), bcc Mo (space group Im-3m) and O₂ molecules.", "D3's coefficients for Mo aren't steady in this crystal. As its lengths go from 85% to 102%, their change moves D3's energy by 22 meV per atom, by the program s-dftd3. In our tests of HSE06+D3, crystals in which it moved by over 8 meV per atom typically came out 2% larger in volume than in r²SCAN+rVV10, and others 3% smaller. So this cell and its energy may be false.", "Magnetism: no moments survive from a start with parallel spins.", "Band gap (r²SCAN+D3): 4.10 eV, indirect, from the zone-boundary point k = (1, 0, 0) to Γ. The least direct gap is 4.14 eV, at Γ. Here k is in the reciprocal axes of the conventional cell."], "on_the_method": {"caveats": ["D3's coefficients for Mo aren't steady in this crystal. As its lengths go from 85% to 102%, their change moves D3's energy by 22 meV per atom, by the program s-dftd3. In our tests of HSE06+D3, crystals in which it moved by over 8 meV per atom typically came out 2% larger in volume than in r²SCAN+rVV10, and others 3% smaller. So this cell and its energy may be false.", "D3's coefficients change steeply with this crystal's size, which may have given it a false cell, energy, modulus or magnetic order."]}}, "run_times": {"this_calculation": ["r²SCAN+D3 single point, 2 runs (24 atoms): 7 s (147 k-points) and 8 s (36 k-points, spin-polarised) on 16 vCPUs (AMD EPYC).", "r²SCAN+D3 relaxation (24 atoms, 36 k-points, 7 steps): 6 s on 16 vCPUs (AMD EPYC).", "r²SCAN+D3 single point with band energies, 4 runs (24 atoms, 36 k-points): from 5 s (bands at 17 k-points) to 10 s (bands at 77 k-points) on 16 vCPUs, summing to 31 s.", "s-dftd3, D3 dispersion energies at several volumes (24 atoms): 1 s on 4 vCPUs (AMD EPYC).", "Together these used 14 vCPU-minutes."]}}